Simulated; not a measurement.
{"material": "amorphous SiO₂/largely crystalline HfO₂ with an oxide layer of Sc, at 3.6×10¹⁴ cations/cm²", "family": "thinner and thicker dipole layers between amorphous silica and largely crystalline hafnia", "design": {"dopant": "Sc", "codopant": null, "share": 50, "cations": 4}, "added_cations_1e14_per_cm2": {"Sc": 3.63}, "method": "Learned potentials made this structure. NEP89 quenched the two films, and PET-MAD relaxed them, and then, with every mass set to 25 u, melted the middle of the stack at 5000 K, held it at 3200 K for 4.5 ps, cooled it to 1400 K in 9 ps and then to 100 K, and relaxed it. r²SCAN at 500 eV (PAW, Γ point, dipole correction) then relaxed it for up to 12 steps, towards 0.12 eV/Å. Atoms tagged 0 stayed where the potentials put them, and those tagged 2 moved as one body. The undoped stacks' and crystalline oxides' values were calculated beforehand in the DFT code, with the same PAW files. A threshold shift is the vacuum step of a blank, which is the same stack with a layer of HfO₂, less this stack's. The blank's layer has as many cations as this one. What HSE06 adds to the blank is taken from a blank with eight. No cell was tested for whether bonds still join the silica to the hafnia.", "check_against_measurements": "At this dose the method failed its check. With La, Al and Y, mean shifts from the blank were 0.165 V off, where predicting no shift gives 0.166, though the three came out in the measured order. From the stack with no layer, which wasn't the check's zero, they were 0.05 V off. The measured values were interpolated or scaled from other doses, and the other elements and quantities are unchecked at this one. Measured with Sc alone, in other stacks: −0.05 V for a whole film of its oxide, with fixed charge taken out (Adachi et al., ECS Transactions 11(4), 157, 2007).", "limits": "There is no silicon channel, gate metal or fixed charge, and the layer was put at the interface by hand. The potentials have no explicit long-range electrostatics. PET-MAD's energies favour large dipoles more than r²SCAN's do, so it probably exaggerates differences between layers. The slab's free faces can set its gap. The melt's height is fixed by an assumed volume for each oxide, which the added thickness mostly repeats.", "note": "This is one small glass. Its step scatters from glass to glass by 0.6 to 1.2 V, depending on the layer, so only the mean of many is a prediction. A state's shares are as the DFT code divides it among the atoms, and another division would give other shares.", "zero_of_the_shifts": "The blank only adds HfO₂ to HfO₂, which should shift nothing, yet its vacuum step lies 0.21 ± 0.05 V from that of the stack with no layer, for an unknown cause. So the zero of these shifts is unsure by about that much, and those from the blank were mostly more negative than the measured ones. This layer's mean shift is negative from the blank and positive from the stack with no layer, so the calculation doesn't show which way it moves a threshold.", "threshold_shift_of_all_cells_V": {"mean": -0.007, "standard_error": 0.067, "cells": 128, "mean_from_the_stack_with_no_layer": 0.206}, "r2SCAN": {"vacuum_step_hafnia_less_silica_eV": -0.561, "slab_gap_eV": 3.43, "highest_filled_state_shares": {"O": 0.95, "Si": 0.03, "Hf": 0.02, "Sc": 0.01}, "lowest_empty_state_shares": {"O": 0.18, "Si": 0.03, "Hf": 0.0, "Sc": 0.79}, "threshold_shift_V": -0.521, "largest_force_left_eV_per_angstrom": 0.043, "dopants": {"Sc": {"effective_coordination_number": 4.42, "oxygen_bond_angstrom": 2.042, "share_of_its_oxygens_on_Si": 0.6, "share_of_its_oxygens_on_Hf": 0.4}}, "Si_O_Si_bridges": 42, "oxygens_on_one_Si": 12, "O_O_bonds": 0}, "structure_from_the_learned_potentials": {"cell_angstrom": [10.5, 10.5, 28.0], "elements": "O O Si Si Si Si O Si O O O Si O O O O O O O O Si Si Si Si O O O O O O O Si O O O O O O Si O Si O O O Si Si Si Si O O Si Si Si O O O Si O O O O O O Si Si Si O O O O O O Hf O O O Hf O Hf O O Hf Hf O Hf O O O O Hf O Hf Hf O O O O O O O O O O O O O O O O Hf O O Hf Hf O Hf O O O O Hf Hf Hf O Hf Hf Hf Hf O O O O O O Hf O O O O Hf Hf O O Hf Sc O Sc O Sc O O O O Sc", "tags": "0100001111100111010100100100001000100110110110111110111110110001001100001121112222212221222111221122212121111112122221121212122112112221121121211111111111", "positions_angstrom": [[1.488, 1.186, 7.085], [4.7, 9.181, 9.816], [5.208, 3.607, 6.429], [2.001, 6.512, 8.65], [0.108, 1.765, 7.779], [2.524, 10.424, 6.859], [0.283, 3.638, 11.281], [7.963, 1.126, 12.109], [3.533, 3.167, 11.928], [5.257, 9.02, 13.092], [7.083, 2.49, 12.101], [10.142, 4.735, 8.079], [2.964, 9.984, 8.378], [2.744, 9.204, 11.479], [3.934, 1.144, 10.468], [9.621, 9.022, 10.531], [0.076, 7.246, 5.285], [1.472, 7.654, 12.956], [6.92, 10.474, 6.297], [6.87, 6.926, 13.322], [5.449, 0.636, 6.631], [6.545, 5.991, 6.57], [4.115, 4.649, 11.656], [3.738, 6.014, 6.294], [5.057, 3.62, 8.045], [6.769, 3.992, 10.026], [7.717, 6.801, 5.814], [5.443, 2.107, 5.952], [2.614, 6.814, 5.461], [1.752, 9.341, 5.927], [2.427, 7.334, 9.994], [5.653, 4.68, 9.108], [9.348, 0.839, 7.27], [1.266, 7.563, 7.654], [7.507, 0.233, 10.822], [9.539, 5.99, 7.258], [3.376, 6.123, 7.879], [4.781, 7.225, 11.444], [9.755, 4.851, 11.006], [9.103, 8.836, 6.4], [6.113, 7.9, 12.279], [0.182, 1.76, 9.372], [10.342, 3.314, 7.299], [3.312, 0.896, 13.269], [6.96, 3.997, 11.625], [9.23, 7.217, 6.214], [3.14, 1.625, 11.819], [9.308, 8.428, 16.345], [4.367, 4.979, 10.074], [9.274, 4.699, 9.462], [0.243, 2.055, 10.962], [4.172, 0.146, 9.256], [3.76, 8.206, 10.668], [8.393, 4.794, 11.933], [0.246, 6.158, 11.354], [0.724, 5.156, 13.707], [1.418, 6.076, 12.644], [7.96, 9.428, 8.494], [1.581, 1.371, 11.484], [7.143, 8.243, 11.019], [6.523, 4.466, 6.003], [3.907, 4.44, 5.866], [3.986, 0.092, 6.111], [8.048, 9.335, 10.176], [1.427, 7.761, 6.037], [8.323, 10.082, 7.068], [5.631, 4.665, 12.287], [2.896, 5.562, 12.223], [5.176, 6.732, 6.104], [1.083, 5.178, 8.69], [6.45, 5.825, 8.221], [5.37, 0.556, 8.251], [7.675, 1.455, 18.578], [6.083, 4.666, 15.186], [7.51, 4.218, 20.892], [3.468, 0.592, 16.789], [3.898, 1.417, 18.544], [8.273, 8.464, 17.606], [7.511, 7.999, 22.271], [0.516, 6.752, 20.69], [4.011, 4.224, 20.902], [5.761, 5.334, 21.176], [4.009, 8.002, 22.277], [9.342, 5.762, 18.833], [5.761, 0.09, 21.184], [0.511, 4.223, 20.902], [9.26, 1.453, 22.664], [9.406, 9.695, 15.433], [2.26, 1.458, 22.672], [4.011, 2.754, 22.295], [5.761, 1.455, 22.662], [0.707, 6.698, 18.356], [7.261, 7.132, 18.596], [2.267, 5.524, 19.089], [2.261, 9.15, 22.708], [2.261, 3.902, 22.715], [4.322, 3.141, 17.597], [0.794, 0.741, 16.822], [9.257, 3.898, 22.713], [0.514, 9.477, 20.892], [4.003, 1.505, 20.709], [2.214, 0.166, 19.041], [2.259, 6.708, 22.655], [7.937, 0.603, 13.591], [7.509, 1.5, 20.706], [6.984, 3.36, 18.023], [8.496, 1.77, 16.782], [2.402, 3.312, 15.616], [8.962, 4.31, 15.432], [7.65, 5.827, 14.826], [0.281, 3.38, 17.257], [3.999, 6.753, 20.691], [1.966, 9.663, 17.146], [0.513, 8.0, 22.276], [5.763, 9.146, 22.703], [2.261, 0.096, 21.189], [7.511, 9.473, 20.885], [1.055, 5.616, 16.751], [9.305, 0.312, 19.088], [4.009, 9.477, 20.892], [0.467, 3.94, 15.196], [0.511, 2.753, 22.296], [2.456, 4.152, 17.476], [9.262, 6.703, 22.644], [0.353, 1.716, 18.578], [9.261, 5.334, 21.176], [2.26, 5.34, 21.18], [4.061, 6.933, 18.64], [5.783, 0.663, 18.965], [5.764, 3.9, 22.714], [0.259, 8.31, 17.158], [9.211, 2.876, 19.121], [5.759, 6.706, 22.642], [0.512, 1.505, 20.709], [7.511, 2.751, 22.292], [2.413, 8.015, 18.318], [8.996, 7.141, 15.435], [9.26, 9.143, 22.702], [2.188, 2.684, 18.818], [8.824, 4.114, 17.57], [9.262, 0.09, 21.185], [5.582, 8.13, 18.386], [7.509, 6.747, 20.688], [5.646, 4.556, 17.076], [0.801, 8.369, 11.206], [0.37, 2.078, 14.484], [3.346, 9.332, 13.466], [3.931, 5.692, 17.064], [2.206, 1.314, 15.153], [5.723, 5.603, 19.053], [2.309, 9.632, 15.123], [7.38, 5.829, 17.026], [9.516, 1.448, 11.739], [9.172, 1.02, 15.084]]}, "structure_after_r2SCAN": {"cell_angstrom": [10.5, 10.5, 28.0], "elements": "O O Si Si Si Si O Si O O O Si O O O O O O O O Si Si Si Si O O O O O O O Si O O O O O O Si O Si O O O Si Si Si Si O O Si Si Si O O O Si O O O O O O Si Si Si O O O O O O Hf O O O Hf O Hf O O Hf Hf O Hf O O O O Hf O Hf Hf O O O O O O O O O O O O O O O O Hf O O Hf Hf O Hf O O O O Hf Hf Hf O Hf Hf Hf Hf O O O O O O Hf O O O O Hf Hf O O Hf Sc O Sc O Sc O O O O Sc", "tags": "0100001111100111010100100100001000100110110110111110111110110001001100001121112222212221222111221122212121111112122221121212122112112221121121211111111111", "positions_angstrom": [[1.488, 1.186, 7.085], [4.713, 9.179, 9.802], [5.208, 3.607, 6.429], [2.001, 6.512, 8.65], [0.108, 1.765, 7.779], [2.524, 10.424, 6.859], [0.345, 3.648, 11.219], [7.973, 1.112, 12.101], [3.516, 3.153, 11.934], [5.432, 9.019, 13.081], [7.039, 2.444, 12.096], [10.142, 4.735, 8.079], [2.964, 9.984, 8.378], [2.789, 9.182, 11.485], [3.933, 1.153, 10.452], [9.67, 9.043, 10.506], [0.076, 7.246, 5.285], [1.482, 7.611, 12.955], [6.92, 10.474, 6.297], [6.957, 6.845, 13.271], [5.449, 0.636, 6.631], [6.545, 5.991, 6.57], [4.116, 4.625, 11.648], [3.738, 6.014, 6.294], [5.057, 3.62, 8.045], [6.771, 3.989, 10.024], [7.717, 6.801, 5.814], [5.443, 2.107, 5.952], [2.614, 6.814, 5.461], [1.752, 9.341, 5.927], [2.448, 7.328, 9.991], [5.653, 4.68, 9.108], [9.348, 0.839, 7.27], [1.266, 7.563, 7.654], [7.532, 0.21, 10.818], [9.539, 5.99, 7.258], [3.376, 6.123, 7.879], [4.819, 7.232, 11.456], [9.771, 4.833, 11.001], [9.103, 8.836, 6.4], [6.209, 7.858, 12.262], [0.208, 1.74, 9.367], [10.342, 3.314, 7.299], [3.395, 0.833, 13.224], [6.953, 3.954, 11.624], [9.23, 7.217, 6.214], [3.15, 1.603, 11.817], [9.479, 8.243, 16.189], [4.364, 4.971, 10.068], [9.27, 4.706, 9.46], [0.267, 2.056, 10.952], [4.172, 0.146, 9.256], [3.794, 8.188, 10.657], [8.415, 4.717, 11.947], [0.238, 6.156, 11.344], [0.75, 5.069, 13.639], [1.423, 6.043, 12.621], [7.96, 9.428, 8.494], [1.585, 1.344, 11.5], [7.205, 8.192, 10.974], [6.523, 4.466, 6.003], [3.907, 4.44, 5.866], [3.986, 0.092, 6.111], [8.086, 9.324, 10.166], [1.427, 7.761, 6.037], [8.323, 10.082, 7.068], [5.628, 4.641, 12.271], [2.909, 5.564, 12.189], [5.176, 6.732, 6.104], [1.083, 5.178, 8.69], [6.45, 5.825, 8.221], [5.37, 0.556, 8.251], [7.819, 1.28, 18.476], [6.249, 4.471, 15.052], [7.665, 4.041, 20.777], [3.612, 0.426, 16.688], [4.047, 1.249, 18.433], [8.414, 8.277, 17.426], [7.665, 7.822, 22.156], [0.67, 6.575, 20.575], [4.165, 4.047, 20.787], [5.916, 5.158, 21.061], [4.163, 7.825, 22.162], [9.478, 5.603, 18.712], [5.915, -0.086, 21.069], [0.665, 4.046, 20.787], [9.415, 1.276, 22.549], [9.605, 9.484, 15.235], [2.414, 1.281, 22.556], [4.165, 2.577, 22.18], [5.915, 1.278, 22.547], [0.863, 6.537, 18.249], [7.43, 6.956, 18.468], [2.422, 5.358, 18.976], [2.415, 8.973, 22.593], [2.415, 3.726, 22.6], [4.472, 2.966, 17.483], [0.927, 0.572, 16.702], [9.411, 3.721, 22.598], [0.668, 9.3, 20.777], [4.157, 1.328, 20.594], [2.358, -0.012, 18.922], [2.414, 6.531, 22.54], [8.01, 0.548, 13.565], [7.664, 1.323, 20.591], [7.136, 3.174, 17.876], [8.698, 1.585, 16.705], [2.536, 3.18, 15.506], [9.099, 4.128, 15.34], [7.806, 5.653, 14.717], [0.425, 3.212, 17.147], [4.153, 6.576, 20.576], [2.104, 9.493, 17.056], [0.667, 7.823, 22.161], [5.917, 8.969, 22.588], [2.415, -0.081, 21.074], [7.665, 9.296, 20.77], [1.198, 5.45, 16.655], [9.458, 0.139, 18.973], [4.163, 9.3, 20.777], [0.601, 3.794, 15.106], [0.665, 2.576, 22.181], [2.615, 3.989, 17.381], [9.416, 6.526, 22.528], [0.489, 1.55, 18.469], [9.415, 5.157, 21.06], [2.415, 5.163, 21.065], [4.229, 6.757, 18.528], [5.93, 0.497, 18.853], [5.918, 3.723, 22.599], [0.407, 8.146, 17.05], [9.353, 2.71, 19.02], [5.913, 6.529, 22.527], [0.667, 1.328, 20.594], [7.665, 2.574, 22.177], [2.581, 7.832, 18.183], [9.201, 6.935, 15.295], [9.414, 8.966, 22.586], [2.337, 2.51, 18.701], [8.976, 3.943, 17.469], [9.416, -0.087, 21.07], [5.748, 7.947, 18.275], [7.663, 6.57, 20.573], [5.796, 4.374, 16.944], [0.833, 8.387, 11.246], [0.508, 1.939, 14.389], [3.514, 9.277, 13.432], [4.092, 5.52, 16.945], [2.33, 1.183, 15.112], [5.89, 5.42, 18.923], [2.448, 9.48, 15.043], [7.515, 5.672, 16.878], [9.494, 1.532, 11.707], [9.345, 0.844, 15.012]]}, "run_times": ["melt and quench of 2 cells with the learned potential PET-MAD, 64 runs (154 atoms): 1,883 to 4,346 s each on 4 vCPUs (AMD EPYC, Intel Xeon).", "r²SCAN relaxation, 128 runs (154 atoms): 101 to 874 s each on 16 vCPUs (AMD EPYC, Intel Xeon).", "HSE06 single point, 4 runs (154 atoms): 328 to 434 s each on 16 vCPUs (AMD EPYC)."]}